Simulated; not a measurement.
{"formula": "ScIr2Ga2", "space_group": "P4/mbm", "property": "magnetic ground state among collinear orders", "method": {"name": "r²SCAN", "program": "dft", "known_error": "On metals with no moment on V to Ni or in an f shell in our tests, it told rightly whether a magnet has a net moment or is an antiferromagnet in 4 of 7, gave moments to 7 of 18 that have no magnetic order, and made weak magnets' moments several times too large. Its competing phases and elements may have used any of our builds. Put on one zero, their energies agreed within 0.13 meV per atom in nine of ten, but about one magnetic run in fifty ended in another state."}, "notes": ["The moments are spins alone, and a site's is that within a sphere whose radius is about 0.4 of its atom's shortest bond.", "The values with spin–orbit coupling rest on a further run, with no atom moved and the spins started along c. All the others leave it out.", "The polarisation is averaged over about 0.1 eV."], "caution": "Some of these results are doubtful; see the notes after them.", "structure": {"cell": {"a": 7.342, "c": 2.857}, "sites": [["Sc", "2a", 0, 0, 0], ["Ir", "4h", 0.1736, 0.6736, 0.5], ["Ga", "4g", 0.375, 0.875, 0]], "relaxed_in": "r²SCAN", "starting_structure": "a calculated one from the Alexandria database"}, "values": {"magnetic_order": "ferromagnetic", "kind_of_order_is_decided_in_this_method": false, "net_moment_μB_per_formula_unit": 0.27, "magnetisation_T": 0.041, "site_moments_μB": {"Sc": 0.21}, "spin_polarisation_at_fermi_level_percent": 16, "with_spin_orbit": {"sizes_of_spin_moments_μB": {"Sc": 0.18}, "net_spin_moment_μB_per_formula_unit": 0.2}, "without_it_on_the_same_k_points": {"sizes_of_spin_moments_μB": {"Sc": 0.19}, "net_spin_moment_μB_per_formula_unit": 0.22}, "list_of_orders": [{"order": "spins opposed in half of the Sc–Sc pairs at 5.19 Å and half at 7.34 Å", "energy_meV_per_magnetic_atom": -1.7}, {"order": "spins opposed in half of the Sc–Sc pairs at 5.19 Å and all at 7.34 Å", "energy_meV_per_magnetic_atom": -1.1}, {"order": "spins opposed in all of the Sc–Sc pairs at 5.19 Å and none at 7.34 Å", "energy_meV_per_magnetic_atom": -0.8}, {"order": "parallel spins", "energy_meV_per_magnetic_atom": 0}]}, "ground_state": {"method": "r²SCAN", "program": "dft", "energy_above_hull_meV_per_atom": 106}, "notes_on_the_results": {"notes": ["By their coarse meshes of k-points, the list's energies can be several meV off.", "The magnetic order is undecided, since the lowest states are too close to rank with confidence. The values are for one of them. DFT often gives a metal weak moments that the real one lacks, so this one's may not be real.", "This is the lowest state found from 11 collinear starts. The list's distances and energies, per Sc, are from rougher runs with fewer k-points, on the structure relaxed from parallel spins. With the full k-points, and relaxed only where that promised a gain, the best other state (spins opposed in half of the pairs at 5.19 Å and all at 7.34 Å) lies 0.4 meV per Sc higher. The list leaves out the state without moments, which lies at +14.5."]}}